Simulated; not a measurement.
{"formula": "GeAs2Te4", "space_group": "R-3m", "property": "barrier to an ion's migration", "of": {"ion": "Ge", "charge": 2, "mechanism": "vacancy", "path": "the easiest"}, "method": {"name": "r²SCAN+rVV10 in a supercell, on paths from nudged elastic bands in the learned potential PET-MAD", "program": "The DFT code, with UPET 0.3.1 and ASE 3.30 for the paths", "known_error": "For doubly charged ions in crystals without moments we have compared only four barriers with measurements, which plain r²SCAN missed by 0.1 to 0.3 eV, three of them too low."}, "notes": ["The barrier is the least energy, above the lowest form of one isolated vacancy, at which the hops that were found join into an endless path. The energy to make the vacancy, its binding to other defects, and zero-point motion are left out.", "The potential's own figures and the size corrections come from structures that the learned potential PET-MAD relaxed and DFT didn't. The potential was trained on r²SCAN, and has no notion of charge.", "Each energy has its own size correction, for the strain between the defect and its periodic copies, which the potential finds in a cell of 224 atoms. The nearest copies lie hardly farther off in the larger cell, so it shows only part of the strain.", "The search follows a limited number of forms and hops, and can miss a lower path.", "Fixed settings of the search for hops, unless a run says otherwise: BFGS relaxes the defect's forms to 0.015 eV/Å or for 150 steps, whichever comes first. Each hop is first relaxed halfway along, in up to 5 of the roomiest ways past the atoms in between. Only hops that may bear on a barrier, and a few more, get a band, by one of those ways. Another way gets one only if its middle lies below that band's top, so a lower way can be missed. A band starts with 5 to 9 images between its ends, and has springs of 1 eV/Å² and the improved tangent. FIRE moves it to 0.3 eV/Å or for 25 steps, and then, with its top image climbing and looser limits for the others, to 0.04 eV/Å or for 80 steps. A band that passes a resting place is split there. A top image that hasn't settled is then moved on its own, by BFGS. A hop is given up if its ends relax to other places, if over 0.12 eV/Å is left on its top image, or if an atom jumps over 2.2 Å between images. In a larger cell BFGS relaxes each form and saddle to 0.01 eV/Å or for 110 steps, with a saddle kept from moving along its unstable mode, or along its band if none is found. It counts as lost there if its fastest atom's distance to one of its 4 nearest neighbours changes by over 0.3 Å. Any band still running 120 minutes into the search is stopped, and so is any relaxation at 180 minutes.", "Fixed settings of the denser bands in PET-MAD: up to 12 hops that still have no saddle, and may decide the easiest path or the barrier that was asked for, get such bands from two starts, and keep the lower. Those have 7 to 35 images between their ends, whatever number the run has set, and springs of 5 eV/Å². FIRE moves them whole for up to 250 steps, and only then do their top images climb, by BFGS. They are given up 220 minutes into the search, and in this potential the search's other two limits on time are 180 minutes longer than usual.", "Fixed settings of DFT's correction of a hop: it takes up to 10 quasi-Newton steps, which start from the potential's force constants and move no atom over 0.2 Å. They end once the next is predicted to change the energy by under 0.02 eV, or 0.06 after the last that is allowed, and that change is added. A saddle whose first forces reach 0.15 eV/Å (rms) is also tested by a step off it, if any step is left.", "The values leave out spin–orbit coupling.", "The remaining notes are on the crystal's structure and ground state.", "The ground state's two gaps alone don't show whether spin–orbit coupling has inverted the bands.", "With spin–orbit coupling a gap in r²SCAN+rVV10 is usually too narrow, unless the bands are inverted, so it needn't be nearer the real one than the gap without."], "caution": "Some of these results are doubtful; see the notes after them.", "values": {"barrier_eV": 1.84, "path_crosses_the_crystal": "in the ab plane", "hops_calculated_in_DFT": [{"between": "two Ge sites", "length_Å": 4.09, "direction": "along a", "saddle_above_the_lowest_form_eV": 1.84}], "neighbours_of_the_moving_ion": {"at_the_limiting_saddle": "4 Te at 2.67 to 2.85 Å and 1 As at 3.20 Å", "nearest_other_atom_there": "Ge at 3.07 Å", "nearest_Te_there_had_they_not_moved": "2.28 to 3.10 Å", "nearest_Te_when_it_is_on_its_lattice_site": "6 at 2.93 Å"}, "size_correction_in_the_barrier_eV": 0.0, "by_the_learned_potential_alone": {"barrier_eV": 1.54, "energies_along_the_limiting_hop_without_size_correction_eV": [0.0, 0.15, 0.86, 1.46, 1.33, 1.25, 1.54, 0.89, 0.27, 0.07, 0.0], "limiting_hop_bows_by_Å": 1.1}}, "structure": {"cell": {"a": 4.094, "c": 39.769}, "sites": [["Ge", "3a", 0, 0, 0], ["As", "6c", 0, 0, 0.4237], ["Te", "6c", 0, 0, 0.1295], ["Te", "6c", 0, 0, 0.2896]], "relaxed_in": "r²SCAN+rVV10", "starting_structure": "a calculated one from the Materials Project"}, "ground_state": {"method": "r²SCAN+rVV10", "program": "dft", "energy_above_hull_meV_per_atom": 22, "magnetic_order": "none"}, "notes_on_the_results": {"notes": ["The supercell has 112 atoms and repeats every 16.3 Å, with the crystal's lattice held. The vacancy is made by removing Ge²⁺, against a uniform background charge, so no polaron goes with it. The crystal's gap is too narrow to tell whether the vacancy keeps that charge, or passes some of it to the bands.", "In PET-MAD the perfect supercell is slightly unstable: relaxed from small random shifts, its atoms end up to 0.10 Å from their sites, and its energy falls by 0.9 meV per atom, or 0.11 eV in all. The hops are those of the distorted supercell, with one of each kind standing for the rest.", "In the potential, and before any correction for the cell's size, the limiting hop has a resting place on the way, 0.29 eV below the saddle.", "On the potential's vacancy and saddle, r²SCAN+rVV10 found forces of 0.14 eV/Å (rms). Relaxing them in r²SCAN+rVV10 moved atoms by up to 0.35 Å. That took 2 steps for the vacancy and 10 steps for the saddle.", "No barrier is given for all three directions, since Ge's sites don't join up in all three directions by hops of up to 6.3 Å, the longest that the search follows.", "To the potential this lattice is squeezed, with a mean pressure of 1.3 GPa, which can shift its own values.", "In the supercell the potential has 1.54 eV for the saddle that limits its own easiest path, and on the same structures, with no atom moved, a second potential, PET-OMat, has 1.41 eV.", "The remaining notes are on the crystal's structure and ground state.", "In r²SCAN+rVV10, a gap as narrow as this crystal's is often half the real one, or less."]}, "run_times": {"this_property": ["The learned potential PET-MAD, relaxations and nudged elastic bands for a vacancy's hops, then single points of the smaller cell in PET-OMat (111 atoms, at least 1 path, minima and saddles relaxed again with 223 atoms): 15 min on 16 vCPUs (AMD EPYC).", "The learned potential PET-MAD, finite-difference Hessian to precondition DFT's steps, 2 runs (111 atoms): 90 s to 1.7 min each on 4 vCPUs (Intel Xeon).", "r²SCAN+rVV10 single point, 14 runs (111 atoms, 1 k-point, charged cell): 14 to 44 s each on 16 vCPUs, summing to 6.5 min.", "Together these used 5.8 vCPU-hours."]}}